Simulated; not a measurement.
{"formula": "MgVRu2", "space_group": "P4/mmm", "property": "orbital make-up of the electronic states", "method": {"name": "r²SCAN, with Löwdin's projections of the states", "program": "our DFT code", "known_error": "In our tests on 61 crystals, our DFT code and VASP agreed within 0.05 eV on a centre and 1 point on a share nine times in ten, but another choice of orbitals often changes a share by 10 to 60% of itself, and typically moves a centre by 0.1 eV, or by 0.3 for an early metal's d and 0.7 for a metal's p."}, "notes": ["Our DFT code projects the states on free atoms' orbitals, made orthogonal by Löwdin's method, and our own script averages over energy, so counts and shares are approximate.", "A shell's centre is the mean energy of the middle 80% of its filled states, over all its element's atoms, and its marks are the means around their 10% and 90% points. Its count includes its share of the bonds, so a formally empty shell has one too.", "Energies are from the Fermi level, and states are counted down to −12 eV, or −17 for V 3d. A shell may have gaps between its marks, so its centre is a mean and needn't be a level. Weight in a distant band can pull a mark far out, and the centre too.", "Densities of states are of both spins, and are converged to about 5%, except beside narrow peaks and in dips. Those at the Fermi level are averaged over about 0.1 eV, so beside a steep edge they take in its tail.", "The rest of the states lies in shells that aren't named, such as most elements' outer s, or in no orbital, as between the atoms. Most metals' empty p shells aren't projected on, so their neighbours' counts and shares take in part of that weight."], "values": {"filled_shells": {"V 3d": {"electrons_per_atom": 3.7, "centre_eV": -2.5, "lower_mark_eV": -4.2, "upper_mark_eV": -0.6}, "Ru 4d": {"electrons_per_atom": 7.6, "centre_eV": -2.29, "lower_mark_eV": -4.1, "upper_mark_eV": -0.5}}, "states_at_the_fermi_level_per_eV_per_atom": 0.62, "mean_states_per_eV_per_atom_in_ranges_from_the_fermi_level": {"−1.5 to 0 eV": 1.12, "−0.3 to 0 eV": 0.93, "0 to 0.3 eV": 0.42, "0 to 1.5 eV": 0.64}, "shares_at_the_fermi_level_percent": {"Ru 4d": 59, "V 3d": 19, "the rest": 22}, "states_at_the_fermi_level_per_eV_per_atom_of_its_element": {"V 3d": 0.47, "Ru 4d": 0.73}}, "structure": {"cell": {"a": 2.998, "c": 6.261}, "sites": [["Mg", "1a", 0, 0, 0], ["V", "1b", 0, 0, 0.5], ["Ru", "2h", 0.5, 0.5, 0.2733]], "relaxed_in": "r²SCAN", "starting_structure": "a calculated one from the Alexandria database"}, "ground_state": {"method": "r²SCAN", "program": "our DFT code", "energy_above_hull_meV_per_atom": 27, "magnetic_order": "none"}, "notes_on_the_results": {"notes": ["Within 1.5 eV of the Fermi level the density of states, per eV and atom and averaged over about 0.1 eV, is highest (1.70) at the upper end of that range. Within 1.5 eV of the Fermi level it is lowest (0.15) at +0.60 eV."]}, "run_times": {"this_property": ["Our DFT code, r²SCAN single point with density of states (4 atoms, 864 k-points, 5,324-point k-mesh for the density of states): 20 s on 4 vCPUs (AMD EPYC)."]}}